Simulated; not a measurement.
{"formula": "MoS2", "space_group": "P6_3/mmc", "property": "point defect", "of": {"defect": "interstitial Al"}, "method": {"name": "r²SCAN+rVV10 supercell at one k-point, searched from several starting structures in PBEsol, corrected for its size, and set against HSE06's band edges, with the energies of the states that are stable or nearly so from a larger supercell of 114 atoms", "program": "VASP 6.6.1, with our DFT code for the band edges and the permittivity, and pydefect 0.10.1 for the correction", "known_error": "This sort of defect wasn't checked systematically, but donors' levels deeper than 0.1 eV were 0.4 eV from measured ones on average, and anion vacancies' 0.6 eV; formation energies were 0.5 eV off for Schottky and Frenkel pairs, nearly all in halides, and a like calculation of neutral oxygen vacancies was 0.8 eV off; those tests had no larger supercell."}, "notes": ["Charges from +3 to +1 were calculated, in a supercell of 54 atoms whose images lie 9.5 Å apart. There, at one mean-value k-point, away from Γ, VASP relaxed ten defect structures with PBEsol, and then, with r²SCAN+rVV10, the best at each charge that the defect held. A relaxation stops, often at its first step in the second functional, once it is predicted to gain under 4 meV more in the first or 8 meV in the second, and that gain is counted. One that runs out of steps may have up to 50 meV left. The size correction (after Kumagai and Oba) uses a static permittivity of 5.8 to 14.8 by axis."], "caution": "Some of these results are doubtful; see the notes after them.", "values": {"host_band_gap_eV": 1.47, "stable_charges": [3, 2, 1, 0], "further_charges_may_be_stable": true, "transition_levels": [{"charges": "+3/+2", "above_valence_band_eV": 0.14, "below_conduction_band_eV": 1.34}, {"charges": "+2/+1", "above_valence_band_eV": 0.46, "below_conduction_band_eV": 1.02}, {"charges": "+1/0", "above_valence_band_eV": 1.38, "below_conduction_band_eV": 0.09, "kind": "shallow donor"}], "formation_energy_with_fermi_level_at_valence_band_top_eV": {"+3": 1.24, "+2": 1.38, "+1": 1.83, "0": 3.21}, "formation_energy_with_fermi_level_in_mid_gap_eV": 2.57, "growth_for_these_energies": {"favours_the_defect": "most", "chemical_potentials_from_elements_at_0_K_eV": {"Al": -1.29}, "in_equilibrium_with": ["solid AlMo₄S₈ from the Materials Project"]}, "unpaired_electrons": {"+3": 0, "+2": 1, "+1": 0}, "capture_of_a_carrier": {"charge_before": 2, "captures": "electron", "zero_phonon_line_eV": 1.02, "relaxation_energy_eV": 0.03, "mean_phonon_energy_meV": null, "huang_rhys_factor": null, "classical_barrier_to_nonradiative_capture_eV": null, "emission_peak_if_radiative_eV": 0.99, "emission_width_at_300_K_eV": 0.09}}, "structure": {"cell": {"a": 3.173, "c": 12.435}, "sites": [["Mo", "2c", "1/3", "2/3", 0.25], ["S", "4f", "1/3", "2/3", 0.6249]], "relaxed_in": "r²SCAN+rVV10", "starting_structure": "a measured one from the Crystallography Open Database"}, "ground_state": {"method": "r²SCAN+rVV10", "program": "our DFT code", "energy_above_hull_meV_per_atom": 0, "magnetic_order": "none"}, "notes_on_the_results": {"notes": ["Aligned by the mean electrostatic potential, HSE06's valence-band top lies 0.28 eV below r²SCAN+rVV10's, and its conduction-band bottom 0.18 eV above r²SCAN+rVV10's, whose gap is 1.02 eV with the supercell's settings. Unless it is said below, a deep level stays put while those edges move, so its depth changes by that edge's shift.", "With r²SCAN+rVV10, VASP also relaxed the states that are stable or nearly so in a larger supercell, of 114 atoms whose images lie 13.8 Å apart, and corrected them likewise. That changed their energies by +0.54 eV at +3, +0.19 eV at +2 and −0.03 eV at +1. The results include those changes, while the structures, the relaxation that follows a capture and any other state's energy are the first cell's. Counting from the valence-band top, the first cell alone gave (+3/+2) at 0.49 eV; (+2/+1) at 0.67 eV; (+1/0) shallow, about 0.09 eV from the conduction-band bottom by a hydrogen-like model. A still larger cell might move (+3/+2) and (+2/+1) by up to as much again, either way.", "The level (+1/0) is shallow: no supercell had that charge, and a hydrogen-like model with a calculated band mass of 0.78 free-electron masses binds it by roughly 0.09 eV.", "At a charge of +3, it has 6 S at 2.37 to 2.40 Å. At a charge of +2, with one unpaired electron and 79% of the atoms' spin on six Mo and one Al, it has 6 S at 2.41 Å. At a charge of +1, it has 6 S at 2.43 Å.", "From its element at 0 K, whatever else that would form, it costs 1.29 eV less.", "At a charge of +2 the defect can capture an electron from the conduction-band bottom, which frees 1.02 eV. The atoms then move, by 1.5 amu^½ Å in mass-weighted distance, and give 0.03 eV to phonons, so the emission peaks at 0.99 eV. They relax too little within the cell for the phonons' energy to be told from noise, but by a classical estimate the band is 0.09 eV wide at half its height at 300 K. As it came, that energy is 31 meV, for a Huang–Rhys factor of 1.0, which is only for information. The two states' parabolas cross 8.3 eV up, which is the classical barrier to capture without light. Any error in HSE06's gap passes into these energies. With so little relaxation the barrier can't be told from noise either. In our tests in GaN, this method's emission peaks were 0.15 to 0.9 eV too low.", "No run was made at a charge of 0, so a deeper state there isn't ruled out. No run was made at a negative charge, since the search stops where PBEsol shows no level of the defect's own for more electrons, so such a state isn't ruled out. That near the valence-band top, and at so high a charge, (+3/+2) may not lie in the gap at all, given the error of the correction for the cell's size.", "The level (+3/+2) lies inside r²SCAN's own valence band, and would leave the gap if it moved with that edge to HSE06's. Each charge's spin was chosen at a k-point that splits degenerate levels, and in PBEsol unless another came close there, so a higher one may be the true one. Only its likeliest places were calculated, so a lower one may have been missed. Only the nearest neighbours are listed, so longer bonds may be left out.", "The functionals r²SCAN+rVV10, HSE06 and DD-RSH-CAM agree that this defect can turn positive (a donor level), and that it is stable at a charge of +3, +2, +1 and 0. A level counts here however deep it is, and needn't dope the crystal. Further charges may be stable in each. Of the levels that can be compared, (+3/+2) differs most: r²SCAN+rVV10, HSE06 and DD-RSH-CAM put it 10%, 10% and 7% of the way up their gaps, and differ by 3% of the gap. These results aren't independent: each hybrid starts from r²SCAN+rVV10's structures and spins and tries no other charge, and r²SCAN+rVV10 takes HSE06's band edges.", "Across a series of dopants between the atoms in this crystal, r²SCAN+rVV10 and HSE06 mostly agree on the trend of the levels that both give as values. Among 18 dopants, 64 pairs of those levels have the same charges and lie at least 5% of the gap apart in some functional, and both put 55 of these pairs in the same order. That leaves out any level that one of them doesn't settle, on which they may agree less. On whether a dopant can turn positive, negative, both or neither anywhere in the gap, they agree for 22 of the 23 whose stable charges both give. DD-RSH-CAM has too few of those levels to be compared.", "The remaining notes are on the crystal's structure and ground state.", "At its size, the gap in r²SCAN+rVV10 is typically 20 to 40% too narrow, by our tests, and can be under half the real one."]}, "run_times": {"this_property": ["Our DFT code, r²SCAN single point, 2 runs (6 atoms): 4 s (98 k-points) and 9 s (432 k-points) on 4 vCPUs (Intel Xeon).", "Our DFT code, r²SCAN single point with band energies, 4 runs (6 atoms): from 7 s (98 k-points, bands at 8 k-points) to 11 s (98 k-points, bands at 79 k-points) on 4 vCPUs (Intel Xeon), summing to 34 s.", "Our DFT code, HSE06 single point with band energies (6 atoms, 243 k-points, bands at 4 k-points): 47 s on 16 vCPUs (Intel Xeon).", "Our DFT code, r²SCAN DFPT Γ-point phonons, permittivity and Born charges with their ground state (6 atoms, 243 k-points, further k-points of its own for the field's response): 12 s on 16 vCPUs (Intel Xeon).", "pydefect, finite-size charge corrections, 18 runs: 2 to 3 s each on 4 vCPUs (AMD EPYC), summing to 44 s.", "Its runs, timed or not, include those on the perfect crystal, and any on an element, but not those behind its hull of competing phases."]}}